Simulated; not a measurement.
{"material": "amorphous SiO₂/largely crystalline HfO₂ with an oxide layer of 50% Li and 50% P", "family": "dipole layers between amorphous silica and largely crystalline hafnia", "design": {"dopant": "Li", "codopant": "P", "share": 50}, "added_cations_1e14_per_cm2": {"Li": 3.63, "P": 3.63}, "method": "Learned potentials made this structure. NEP89 quenched the two films, and PET-MAD relaxed them, and then, with every mass set to 25 u, melted the middle of the stack at 5000 K, held it at 3200 K for 4.5 ps, cooled it to 1400 K in 9 ps and then to 100 K, and relaxed it. r²SCAN at 500 eV (PAW, Γ point, dipole correction) then relaxed it for up to 12 steps, towards 0.12 eV/Å. Atoms tagged 0 stayed where the potentials put them, and those tagged 2 moved as one body. The undoped stacks' and crystalline oxides' values were calculated beforehand in the DFT code, with the same PAW files. A threshold shift is the vacuum step of a blank, which is the same stack with a layer of HfO₂, less this stack's. In trials with P alone, no chain of bonds joined the silica to the hafnia in 3 of 16 cells. The shift of such a cell is that of two separate faces with the oxide between them, and not of a bonded gate stack.", "check_against_measurements": "This method missed its check: for six elements, differences between mean shifts were 0.32 V off, where 0.25 was allowed and predicting no change gives 0.44. That supports a large change's direction, and not its size. The other quantities are unchecked. No measured shift was compared for Li. No measured shift was compared for P.", "limits": "There is no silicon channel, gate metal or fixed charge, and the layer was put at the interface by hand. The potentials have no explicit long-range electrostatics. PET-MAD's energies favour large dipoles more than r²SCAN's do, so it probably exaggerates differences between layers. The slab's free faces can set its gap. The melt's height is fixed by an assumed volume for each oxide, which the added thickness mostly repeats.", "note": "This is one small glass. Its step scatters from glass to glass by 0.6 to 1.2 V, depending on the layer, so only the mean of many is a prediction. A state's shares are as the DFT code divides it among the atoms, and another division would give other shares.", "zero_of_the_shifts": "The blank only adds HfO₂ to HfO₂, which should shift nothing, yet its vacuum step lies 0.26 ± 0.05 V from that of the stack with no layer, for an unknown cause. So the zero of these shifts is unsure by about that much, and those from the blank were mostly more negative than the measured ones.", "threshold_shift_of_all_cells_V": {"mean": -0.717, "standard_error": 0.1, "cells": 127, "mean_from_the_stack_with_no_layer": -0.445}, "r2SCAN": {"vacuum_step_hafnia_less_silica_eV": -0.275, "slab_gap_eV": 4.264, "highest_filled_state_shares": {"O": 0.95, "Si": 0.0, "Hf": 0.05, "Li": 0.0, "P": 0.0}, "lowest_empty_state_shares": {"O": 0.42, "Si": 0.02, "Hf": 0.55, "Li": 0.01, "P": 0.0}, "threshold_shift_V": -0.179, "largest_force_left_eV_per_angstrom": 1.06, "dopants": {"Li": {"effective_coordination_number": 2.4, "oxygen_bond_angstrom": 1.896, "share_of_its_oxygens_on_Si": 0.6, "share_of_its_oxygens_on_Hf": 0.2}, "P": {"effective_coordination_number": 3.92, "oxygen_bond_angstrom": 1.536, "share_of_its_oxygens_on_Si": 0.2, "share_of_its_oxygens_on_Hf": 0.53}}, "Si_O_Si_bridges": 44, "oxygens_on_one_Si": 8, "O_O_bonds": 0}, "structure_from_the_learned_potentials": {"cell_angstrom": [10.5, 10.5, 29.0], "elements": "O O Si Si Si O O O Si O O Si O O Si O Si O Si Si O O O O O Si O Si O O O O Si O Si Si O O Si O O O O Si O O O O O O Si O O Si O O O O O O Si O Si O Si Si O O O Si Si O O O O O O O Hf O O Hf O Hf O Hf Hf O Hf O Hf Hf O O Hf O O O Hf O O O O O O Hf O O Hf O O Hf O O Hf O Hf O Hf O Hf Hf Hf O Hf O Hf O O O Hf O O O O O O O O O Hf O O Hf O O Li P O O Li P P Li O O O O Li O O P O O", "tags": "11100011100110011011101000011110000000100010011110101111001111101011100022111121112122111221121122212221122111211111211112212211121212112211111211111111111111111111", "positions_angstrom": [[3.906, 1.266, 10.044], [9.551, 0.686, 10.588], [0.766, 6.421, 11.008], [5.177, 0.056, 6.862], [10.236, 8.836, 7.248], [8.065, 0.122, 8.561], [9.715, 1.575, 15.551], [3.282, 9.614, 12.591], [6.772, 10.492, 14.577], [1.141, 4.42, 7.641], [4.697, 5.555, 5.681], [9.06, 1.922, 14.123], [7.976, 0.756, 13.777], [2.021, 5.082, 5.276], [1.091, 3.98, 6.075], [1.642, 7.691, 11.595], [4.838, 9.15, 12.369], [6.965, 6.523, 6.824], [9.02, 9.982, 9.669], [4.811, 4.726, 9.472], [1.181, 6.391, 9.411], [5.476, 10.496, 8.425], [7.992, 6.778, 9.202], [4.266, 1.364, 6.463], [8.49, 2.088, 6.832], [3.159, 6.142, 5.807], [2.283, 10.496, 5.491], [5.299, 0.408, 9.96], [0.858, 4.97, 11.609], [1.383, 1.811, 10.613], [5.031, 6.077, 10.354], [9.384, 10.019, 6.452], [2.674, 8.983, 6.005], [4.204, 9.258, 6.582], [2.622, 1.268, 6.475], [8.585, 3.684, 6.488], [8.774, 4.814, 7.669], [2.877, 6.382, 7.394], [2.392, 0.869, 9.647], [6.706, 0.15, 6.255], [2.934, 7.616, 5.123], [1.292, 8.655, 6.836], [2.198, 9.823, 10.125], [8.154, 0.487, 6.983], [1.854, 2.555, 5.896], [8.228, 8.951, 10.628], [3.178, 4.576, 9.312], [5.842, 9.767, 13.457], [5.473, 3.554, 10.309], [9.471, 7.399, 7.055], [6.637, 2.771, 11.148], [7.084, 4.106, 5.897], [7.171, 6.771, 11.724], [0.202, 1.138, 11.595], [5.207, 9.555, 10.856], [4.842, 7.55, 12.543], [10.009, 3.853, 5.642], [5.543, 4.683, 8.045], [2.219, 3.916, 15.313], [9.711, 6.874, 11.193], [8.276, 7.331, 10.681], [3.433, 3.501, 12.424], [1.963, 9.251, 11.644], [2.164, 1.002, 8.035], [5.62, 6.337, 11.834], [2.068, 5.464, 8.457], [10.131, 2.023, 12.846], [6.524, 1.255, 10.562], [8.027, 3.442, 11.254], [8.352, 6.4, 7.687], [6.032, 5.204, 6.571], [10.206, 9.215, 8.828], [9.47, 3.281, 22.232], [1.964, 10.142, 21.614], [9.884, 1.662, 20.31], [8.324, 3.403, 14.286], [10.326, 8.294, 16.175], [0.823, 1.567, 18.213], [3.406, 8.542, 22.062], [2.686, 5.151, 20.08], [10.207, 6.17, 17.95], [6.18, 7.306, 19.719], [10.048, 8.625, 23.877], [5.919, 3.737, 20.679], [1.994, 1.547, 23.538], [3.175, 1.505, 21.876], [9.553, 8.2, 17.989], [5.077, 5.701, 20.969], [6.408, 10.406, 17.319], [4.223, 3.324, 22.028], [8.781, 1.362, 22.028], [0.614, 0.043, 19.819], [0.305, 8.373, 19.537], [6.905, 4.698, 22.773], [5.952, 10.486, 21.002], [6.514, 9.372, 19.349], [9.86, 6.975, 21.991], [7.307, 7.688, 23.804], [6.032, 6.562, 22.852], [2.255, 10.161, 18.727], [9.975, 10.117, 21.737], [1.599, 3.497, 21.739], [2.075, 8.593, 23.692], [6.856, 1.896, 21.196], [4.456, 10.266, 17.659], [0.721, 6.868, 23.452], [1.818, 6.757, 21.754], [2.114, 1.76, 20.162], [4.077, 5.212, 18.546], [7.884, 4.29, 20.324], [1.987, 4.972, 23.762], [3.326, 1.432, 18.479], [10.35, 5.094, 20.295], [7.459, 1.39, 17.924], [9.426, 1.619, 17.518], [7.904, 7.188, 18.515], [8.814, 5.185, 21.993], [6.21, 5.251, 18.847], [0.713, 3.268, 19.673], [5.397, 5.074, 12.866], [1.204, 6.54, 19.783], [3.118, 5.118, 22.053], [0.606, 3.33, 23.433], [9.6, 3.488, 18.268], [8.477, 8.485, 22.398], [9.99, 1.365, 23.72], [3.258, 8.552, 18.095], [3.111, 8.082, 20.112], [4.539, 3.325, 19.161], [7.474, 10.278, 22.396], [1.117, 5.186, 16.65], [10.011, 5.156, 23.773], [1.53, 6.652, 15.337], [5.491, 8.333, 21.615], [7.547, 6.927, 21.297], [2.296, 6.612, 17.984], [4.036, 6.708, 23.114], [4.402, 10.466, 22.3], [1.113, 8.833, 14.128], [4.844, 7.272, 18.208], [8.305, 5.052, 18.487], [4.507, 0.976, 20.044], [7.296, 9.332, 15.693], [0.782, 10.215, 23.326], [10.036, 4.607, 15.574], [4.655, 3.42, 14.616], [7.688, 7.627, 14.832], [1.209, 8.146, 15.435], [1.851, 3.986, 18.103], [0.892, 10.333, 12.256], [2.129, 3.732, 11.193], [3.601, 3.548, 15.801], [8.532, 4.657, 15.248], [9.539, 4.272, 11.844], [9.509, 10.177, 18.332], [5.838, 2.643, 12.652], [7.764, 4.457, 16.576], [4.166, 4.73, 16.603], [2.141, 10.321, 14.092], [8.1, 5.903, 14.552], [3.624, 2.237, 16.568], [4.747, 3.654, 13.06], [2.31, 8.824, 16.295], [5.968, 0.91, 15.597]]}, "structure_after_r2SCAN": {"cell_angstrom": [10.5, 10.5, 29.0], "elements": "O O Si Si Si O O O Si O O Si O O Si O Si O Si Si O O O O O Si O Si O O O O Si O Si Si O O Si O O O O Si O O O O O O Si O O Si O O O O O O Si O Si O Si Si O O O Si Si O O O O O O O Hf O O Hf O Hf O Hf Hf O Hf O Hf Hf O O Hf O O O Hf O O O O O O Hf O O Hf O O Hf O O Hf O Hf O Hf O Hf Hf Hf O Hf O Hf O O O Hf O O O O O O O O O Hf O O Hf O O Li P O O Li P P Li O O O O Li O O P O O", "tags": "11100011100110011011101000011110000000100010011110101111001111101011100022111121112122111221121122212221122111211111211112212211121212112211111211111111111111111111", "positions_angstrom": [[3.952, 1.267, 10.05], [9.598, 0.68, 10.572], [0.815, 6.421, 11.022], [5.177, 0.056, 6.862], [10.236, 8.836, 7.248], [8.065, 0.122, 8.561], [10.011, 1.393, 15.491], [3.364, 9.648, 12.524], [6.98, 10.413, 14.503], [1.141, 4.42, 7.641], [4.697, 5.555, 5.681], [9.278, 1.835, 14.128], [8.175, 0.717, 13.718], [2.021, 5.082, 5.276], [1.091, 3.98, 6.075], [1.719, 7.676, 11.606], [4.927, 9.177, 12.349], [6.965, 6.523, 6.824], [9.029, 9.988, 9.666], [4.825, 4.735, 9.48], [1.188, 6.388, 9.417], [5.476, 10.496, 8.425], [8.028, 6.786, 9.204], [4.266, 1.364, 6.463], [8.49, 2.088, 6.832], [3.159, 6.142, 5.807], [2.283, 10.496, 5.491], [5.354, 0.423, 9.956], [0.929, 4.987, 11.655], [1.453, 1.776, 10.601], [5.041, 6.083, 10.373], [9.384, 10.019, 6.452], [2.674, 8.983, 6.005], [4.204, 9.258, 6.582], [2.622, 1.268, 6.475], [8.585, 3.684, 6.488], [8.774, 4.814, 7.669], [2.877, 6.382, 7.394], [2.451, 0.849, 9.634], [6.706, 0.15, 6.255], [2.934, 7.616, 5.123], [1.292, 8.655, 6.836], [2.257, 9.794, 10.085], [8.154, 0.487, 6.983], [1.854, 2.555, 5.896], [8.253, 8.954, 10.63], [3.191, 4.589, 9.313], [5.93, 9.863, 13.384], [5.529, 3.568, 10.294], [9.471, 7.399, 7.055], [6.763, 2.8, 11.056], [7.084, 4.106, 5.897], [7.224, 6.75, 11.702], [0.273, 1.099, 11.554], [5.294, 9.556, 10.825], [4.912, 7.579, 12.542], [10.009, 3.853, 5.642], [5.543, 4.683, 8.045], [2.602, 3.756, 15.281], [9.768, 6.898, 11.2], [8.326, 7.333, 10.681], [3.608, 3.403, 12.501], [2.057, 9.228, 11.612], [2.164, 1.002, 8.035], [5.672, 6.351, 11.842], [2.068, 5.464, 8.457], [10.31, 1.989, 12.826], [6.597, 1.281, 10.492], [8.155, 3.472, 11.106], [8.352, 6.4, 7.687], [6.032, 5.204, 6.571], [10.206, 9.215, 8.828], [9.867, 3.11, 22.215], [2.362, 9.971, 21.596], [10.272, 1.471, 20.297], [8.634, 3.337, 14.337], [10.234, 8.01, 15.892], [1.182, 1.359, 18.207], [3.804, 8.371, 22.045], [3.109, 4.971, 20.057], [10.684, 6.026, 17.905], [6.613, 7.203, 19.696], [10.446, 8.454, 23.86], [6.323, 3.54, 20.713], [2.392, 1.376, 23.521], [3.573, 1.334, 21.858], [10.044, 8.021, 17.94], [5.488, 5.528, 20.921], [6.76, 10.183, 17.224], [4.621, 3.153, 22.011], [9.179, 1.192, 22.01], [1.016, -0.15, 19.8], [0.82, 8.199, 19.498], [7.303, 4.527, 22.756], [6.356, 10.324, 21.007], [6.875, 9.252, 19.328], [10.258, 6.804, 21.974], [7.705, 7.517, 23.786], [6.429, 6.391, 22.834], [2.761, 10.056, 18.884], [10.372, 9.946, 21.72], [1.997, 3.326, 21.722], [2.473, 8.422, 23.675], [7.265, 1.73, 21.215], [4.802, 10.084, 17.592], [1.118, 6.697, 23.435], [2.216, 6.586, 21.736], [2.54, 1.657, 20.133], [4.555, 5.133, 18.57], [8.248, 4.139, 20.318], [2.385, 4.802, 23.744], [3.78, 1.3, 18.5], [10.694, 4.93, 20.236], [7.85, 1.127, 17.855], [9.795, 1.416, 17.487], [8.426, 7.128, 18.612], [9.212, 5.014, 21.976], [6.68, 5.226, 18.766], [1.048, 3.068, 19.657], [5.488, 5.08, 12.867], [1.62, 6.326, 19.747], [3.516, 4.947, 22.036], [1.004, 3.159, 23.416], [9.877, 3.266, 18.268], [8.875, 8.314, 22.381], [10.388, 1.194, 23.703], [3.575, 8.412, 18.141], [3.532, 7.891, 20.102], [5.008, 3.225, 19.117], [7.872, 10.107, 22.379], [1.583, 5.056, 16.61], [10.408, 4.985, 23.756], [1.794, 6.644, 15.308], [5.889, 8.162, 21.598], [7.94, 6.768, 21.296], [2.779, 6.392, 17.97], [4.434, 6.538, 23.096], [4.8, 10.295, 22.283], [1.458, 8.949, 14.303], [5.242, 7.21, 18.207], [8.75, 4.945, 18.508], [4.956, 0.886, 20.055], [7.528, 9.19, 15.509], [1.18, 10.044, 23.309], [10.48, 4.432, 15.565], [5.006, 3.338, 14.612], [8.61, 7.641, 14.847], [1.287, 8.076, 15.497], [2.102, 3.826, 18.096], [0.944, 10.272, 12.225], [2.199, 3.712, 11.372], [3.979, 3.422, 15.814], [8.99, 4.626, 15.212], [9.57, 4.327, 11.916], [9.936, 9.971, 18.299], [6.066, 2.67, 12.594], [8.203, 4.585, 16.539], [4.48, 4.625, 16.619], [2.007, 10.593, 13.879], [8.705, 5.837, 14.381], [4.017, 2.125, 16.583], [4.951, 3.618, 13.062], [1.948, 8.679, 16.8], [6.271, 0.812, 15.616]]}, "run_times": ["melt and quench of 2 cells with the learned potential PET-MAD, 64 runs (164 atoms): 2,331 to 5,961 s each on 4 vCPUs (AMD EPYC, Intel Xeon).", "r²SCAN relaxation, 128 runs (164 atoms): 110 to 1,378 s each on 16 vCPUs (AMD EPYC, Intel Xeon).", "HSE06 single point, 4 runs (164 atoms): 411 to 694 s each on 16 vCPUs (AMD EPYC, Intel Xeon)."]}